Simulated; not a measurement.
{"fragment": "Al(CH3CH(CH2)CH3)Br", "formula": "AlC4H9Br", "abbreviations": {"CH3CH(CH2)CH3": "isobutyl, C4H9"}, "face": "Al₃Ti(110)", "about": "Part of a network of reactions for the thermal atomic layer deposition of Al3Ti on itself. The slab was cut from the crystal at rev-vdW-DF2's lattice (a = 3.833, c = 8.610 Å), and is 8.1 Å thick, with its lowest 57% of atoms held and Al outermost. In rev-vdW-DF2 it had the lowest surface energy of 23 endings of 9 low-index faces that aren't polar, each in its smallest cell, at chemical potentials midway between those of the film's equilibria with its two neighbouring solids. In rev-vdW-DF2's tests of this slab with Cl, CO and an adatom, a finer k-mesh than the energies' moved an energy of adsorption by up to 0.03 eV (1.9%), a wider cell (where the site was the same) by 0.007 eV (0.5%), and more held layers by 0.07 eV (4.5%), where the percentages are of those energies' mean size.", "method": "Plane-wave PAW DFT. rev-vdW-DF2 made the structures and vibrations, from starts that learned potentials proposed, and r²SCAN+rVV10, optB88-vdW and RPBE are single points on those structures. optB88-vdW is close kin to rev-vdW-DF2, so their agreement shows little, and RPBE has no dispersion, so it binds large fragments too weakly. A star marks what is adsorbed. Each fragment is alone in its cell on a clean face, where a film that grows is crowded and rough. Energies are electronic, with no zero-point energy unless they say so. The slab is Al66Ti18, with its lowest 48 atoms held, in a cell of 1.40 nm² by 27.5 Å, with a dipole correction. Its k-mesh is 2×2 shifted for structures and 3×3 shifted for energies, which are extrapolated from a Gaussian smearing of 0.2 eV. Each energy had a search for lower electronic states. rev-vdW-DF2's also tested for a magnet, and the other methods have spin only where it found one. Free molecules and solids were relaxed in rev-vdW-DF2 too, in cells and meshes of their own, and each method has one cutoff for them and the slab. Atoms count as bonded within 1.22 times the sum of their covalent radii plus 0.1 Å, and hollows of different stacking aren't told apart. Wavenumbers are with the slab held still, so by the reduced mass the stretch of a bond to one of its atoms is too low, by up to about half where that atom is much the lighter.", "search": "The learned potential PET-MAD relaxed 112 starts, which were made by docking it at random sites. It then tried 96 changes to the lowest. Another learned potential relaxed 144 more starts. DFT relaxed 5 of the proposed structures.", "known_errors": ["Against 9 binding energies of H, O and small molecules on Ru, Rh and Ir, derived from measurements, the mean absolute error was 0.33 eV (29% of the mean size) in rev-vdW-DF2, 0.49 (43%) in r²SCAN+rVV10, 0.33 (29%) in optB88-vdW and 0.29 (25%) in RPBE. In rev-vdW-DF2, all of them were too strong. RPBE's error is mostly that of NH₃ and two alkanes, which it binds too weakly or not at all. In rev-vdW-DF2, 7 differences between them of over 0.2 eV (0.61 on average) were 25% off, and 100% had the right sign. So rev-vdW-DF2 missed our pass mark (0.2 eV and 25%, with differences under 50% off and 85% right in sign). Trends between faces are barely tested. No measured case had a halogen, a precursor or a large ligand, or was on Mo or a compound.", "In all 26 whole reactions that were checked against tabulated enthalpies (of metal halides, carbonyls and RuO₄), all four methods put the way from the gaseous precursor to the film too far uphill, by a mean 1.6 to 1.9 eV a molecule (47% to 57% of the mean size). Their spread doesn't show this error, and how it's shared among the steps is unknown.", "A random 75 early fragments were searched again, about three times as hard and from another seed. In rev-vdW-DF2 that found a state over 0.1 eV lower (3% of a mean formation energy) in 6 of them, by at most 0.8 eV. The larger ones among them had had about 50 to 65 starts on PET-MAD, where later ones have 112."], "first_starts_that_became_something_else_on_PET-MAD": {"Al(CH3CH(CH2)CH3)* + Br*": 18}, "formation_energy_eV": {"reaction": "Al(solid) + HBr(g) + 4 CH4(g) → Al(CH3CH(CH2)CH3)Br* + 4 H2(g)", "rev-vdW-DF2": 0.04, "r²SCAN+rVV10": 0.27, "optB88-vdW": -0.13, "RPBE": 1.44, "range": "1.57 eV, 334% of their mean size (0.40 eV without RPBE)", "signs": "differ"}, "in_rev-vdW-DF2": {"bonded": "Al to 4 Al and 1 Ti; Br to 1 Al", "bonds_to_the_slab_Å": {"Al1–Ti(s)": [2.68], "Al1–Al(s)": [2.83, 2.96, 2.97, 3.07], "Br2–Al(s)": [2.57]}, "own_bonds_Å": {"Al1–Br2": 2.57, "Al1–C3": 1.99, "C3–C6": 1.54, "C6–C8": 1.53, "C6–C12": 1.53}, "bader_charge_e": -0.55, "bader_charges_e": {"Al1": 1.01, "Br2": -0.82, "C3": -0.67, "C6": 0.08, "C8": 0.02, "C12": 0.03}, "work_function_eV": {"clean": 4.3, "with_it": 4.3}, "d_band_centre_of_the_bonded_atoms_when_clean_eV": 1.23, "largest_move_of_a_slab_atom_Å": 0.11, "poses_and_their_eV_above_it_on_the_structures_mesh": [["Al to 4 Al and 1 Ti; Br to 1 Al", 0.0], ["Al to 4 Al and 1 Ti; Br to 1 Al", 0.02]], "structure_Å": "Al1 0.00 0.00 1.41; Br2 1.64 -1.58 2.61; C3 -1.07 0.70 2.94; H4 -0.89 0.09 3.84; H5 -2.14 0.55 2.67; C6 -0.82 2.18 3.27; H7 -0.92 2.78 2.33; C8 0.59 2.41 3.81; H9 0.78 3.47 4.01; H10 0.75 1.84 4.74; H11 1.36 2.07 3.09; C12 -1.88 2.74 4.23; H13 -1.71 3.81 4.44; H14 -2.89 2.63 3.81; H15 -1.85 2.19 5.19; Ti(s) 0.21 0.07 -1.26; Al(s) -1.18 -2.12 -0.04; Al(s) 1.59 2.21 -0.01; Al(s) 1.63 -2.11 0.10; Al(s) -1.19 2.27 -0.07"}, "run_times": ["a search for a fragment's poses with the learned potential PET-MAD (99 atoms): 866 s on 16 vCPUs (AMD EPYC).", "relaxations with a learned potential, and not DFT (99 atoms): 34 s on one shared H100.", "rev-vdW-DF2 relaxation of a slab, 6 runs (84 to 99 atoms): 22 to 507 s each on 16 vCPUs (AMD EPYC, Intel Xeon).", "rev-vdW-DF2 single point on a slab, with a search for lower electronic states, 3 runs (84 to 99 atoms): 15 to 717 s each on 16 vCPUs (AMD EPYC, Intel Xeon).", "r²SCAN+rVV10 single point on a slab, with a search for lower electronic states, 2 runs (84 to 99 atoms): 85 to 198 s each on 16 vCPUs (AMD EPYC).", "optB88-vdW single point on a slab, with a search for lower electronic states, 2 runs (84 to 99 atoms): 29 to 177 s each on 16 vCPUs (AMD EPYC, Intel Xeon).", "RPBE single point on a slab, with a search for lower electronic states, 2 runs (84 to 99 atoms): 21 to 32 s each on 16 vCPUs (AMD EPYC).", "rev-vdW-DF2 force constants of an adsorbate by finite differences in the DFT code, 3 runs (99 atoms): 588 to 1,489 s each on 16 vCPUs (AMD EPYC, Intel Xeon)."]}